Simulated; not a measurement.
{"formula": "CuMgScSe3", "space_group": "Cmcm", "property": "phonon spectrum", "method": {"name": "harmonic phonons by finite displacements in r²SCAN", "program": "The DFT code for the forces and phonopy 4.13 for the interpolation, with our own scripts for the force constants and sums", "known_error": "In our tests of r²SCAN on insulators without moments, the highest optical frequency at Γ, without any longitudinal shift, was typically 1.3% from the measured one (91 crystals) and the entropy at 298 K 1.2% (62), with nine in ten within about 6 and 4%, but one soft polar mode was 30% too low."}, "notes": ["The force constants are from frozen waves at 6 distinct wavevectors, on a superlattice that is at least 7 Å across.", "The LO–TO splitting is from Born charges and ε∞ found by perturbation theory with r²SCAN.", "The optical frequencies at Γ are without the shift of the longitudinal modes.", "On a superlattice under 10 Å across the displacements may be off by 5% or more, since it has few of the long waves on which they rest.", "The sums over the modes are given whether or not the crystal survives to each temperature, and leave out anharmonicity and thermal expansion.", "An instability between the calculated wavevectors could be missed, as could a weak one to a uniform strain.", "The Debye temperature is that of a Debye spectrum with the same mean frequency, and can lie far from the usual one, which rests on the sound waves.", "The dispersion's lines are in the reciprocal axes of the conventional cell, and run from Γ up to the wave that doubles the primitive cell. A point with * is interpolated, which is least sure for the lowest branches, and can make a real mode imaginary. At ζ = 0 the longitudinal modes have their shift for that direction. On a superlattice under 10 Å across, a low mode with * can be off by half or more, as one was in our test of HfVGe.", "Wavevectors q are in the reciprocal axes of the conventional cell. After ≡ comes the shortest equivalent one.", "The remaining notes are on the crystal's structure and ground state.", "r²SCAN puts Cu's and Ag's filled d levels too high, so such a compound's gap is typically 0.6 to 1.1 eV too narrow, and can close."], "values": {"has_imaginary_modes": false, "highest_frequency_cm-1": 300, "optical_frequencies_at_gamma_cm-1": [41, 57, 61, 66, 78, 81, 92, 106, 108, 109, 112, 115, 124, 126, 129, 132, 138, 139, 157, 160, 161, 170, 172, 177, 182, 184, 190, 190, 214, 218, 228, 260, 286], "highest_longitudinal_frequency_at_gamma_cm-1": 300, "frequencies_at_zone_boundary_cm-1": {"q = (1, 0, 0) ≡ (0, 1, 0)": [16, 39, 52, 60, 61, 65, 67, 73, 75, 95, 97, 99, 104, 107, 108, 120, 121, 124, 128, 132, 160, 165, 166, 169, 170, 172, 179, 181, 194, 196, 198, 210, 230, 235, 285, 296], "q = (0, 0, 1/2)": [26, 26, 37, 37, 63, 63, 64, 64, 92, 92, 108, 108, 108, 108, 129, 129, 133, 133, 140, 140, 158, 158, 158, 158, 175, 175, 177, 177, 194, 194, 216, 216, 225, 225, 278, 278], "q = (1, 0, 1/2) ≡ (0, 1, 1/2)": [36, 36, 61, 61, 62, 62, 70, 70, 84, 84, 103, 103, 104, 104, 116, 116, 129, 129, 131, 131, 155, 155, 165, 165, 174, 174, 175, 175, 198, 198, 206, 206, 227, 227, 292, 292], "q = (1/2, 1/2, 0)": [65, 68, 71, 73, 73, 78, 83, 87, 88, 93, 104, 108, 111, 114, 120, 120, 120, 128, 136, 145, 165, 169, 172, 177, 184, 186, 189, 195, 198, 200, 200, 205, 217, 221, 251, 287], "q = (1/2, 1/2, 1/2)": [66, 66, 72, 72, 77, 77, 85, 85, 99, 99, 105, 105, 117, 117, 119, 119, 126, 126, 137, 137, 164, 164, 173, 173, 185, 185, 192, 192, 199, 199, 204, 204, 217, 217, 272, 272]}, "dispersion_cm-1": {"(ζ, 0, 0)": {"ζ = 0": [0, 0, 0, 41, 57, 61, 68, 78, 81, 92, 106, 108, 109, 112, 115, 124, 129, 131, 135, 138, 139, 159, 160, 161, 170, 172, 177, 184, 190, 190, 214, 218, 228, 260, 283, 286], "ζ = 1/2*": [66, 67, 67, 72, 73, 78, 82, 86, 92, 93, 103, 108, 112, 116, 119, 119, 122, 128, 136, 144, 157, 171, 172, 175, 185, 189, 189, 192, 199, 201, 201, 206, 217, 223, 251, 286], "ζ = 1": [16, 39, 52, 60, 61, 65, 67, 73, 75, 95, 97, 99, 104, 107, 108, 120, 121, 124, 128, 132, 160, 165, 166, 169, 170, 172, 179, 181, 194, 196, 198, 210, 230, 235, 285, 296]}, "(0, ζ, 0)": {"ζ = 0": [0, 0, 0, 41, 57, 61, 66, 78, 81, 92, 106, 108, 110, 112, 115, 124, 126, 131, 138, 139, 157, 160, 161, 168, 170, 172, 182, 184, 190, 190, 214, 218, 218, 235, 260, 300], "ζ = 1/2*": [12, 30, 47, 57, 59, 63, 64, 69, 78, 94, 101, 102, 105, 110, 114, 119, 126, 127, 132, 134, 158, 161, 164, 170, 176, 177, 181, 181, 187, 191, 205, 214, 223, 236, 275, 298], "ζ = 1": [16, 39, 52, 60, 61, 65, 67, 73, 75, 95, 97, 99, 104, 107, 108, 120, 121, 124, 128, 132, 160, 165, 166, 169, 170, 172, 179, 181, 194, 196, 198, 210, 230, 235, 285, 296]}, "(0, 0, ζ)": {"ζ = 0": [0, 0, 0, 41, 57, 65, 66, 78, 81, 94, 106, 109, 112, 115, 124, 126, 129, 131, 138, 139, 157, 160, 161, 170, 172, 177, 182, 183, 184, 190, 214, 218, 222, 228, 272, 286], "ζ = 1/4*": [13, 19, 34, 36, 56, 60, 66, 78, 85, 98, 101, 107, 110, 115, 126, 128, 130, 135, 137, 140, 158, 159, 160, 166, 173, 174, 179, 181, 190, 193, 214, 217, 223, 227, 274, 283], "ζ = 1/2": [26, 26, 37, 37, 63, 63, 64, 64, 92, 92, 108, 108, 108, 108, 129, 129, 133, 133, 140, 140, 158, 158, 158, 158, 175, 175, 177, 177, 194, 194, 216, 216, 225, 225, 278, 278]}}, "density_of_states": {"bin_width_cm-1": 20, "percent_of_modes": [0, 1, 4, 13, 11, 12, 12, 7, 12, 12, 7, 4, 2, 3, 2]}, "mean_frequency_cm-1": 142, "mean_frequency_by_element_cm-1": {"Cu": 127, "Mg": 138, "Sc": 180, "Se": 136}, "debye_temperature_of_the_mean_frequency_K": 273, "widest_gap_cm-1": 0, "zero_point_energy_meV_per_atom": 26.5, "vibrational_free_energy_meV_per_atom": {"50 K": 26, "100 K": 21, "200 K": -1, "298 K": -35, "600 K": -181, "1000 K": -435}, "vibrational_entropy_J_per_K_mol_atoms": {"50 K": 4.6, "100 K": 13.9, "200 K": 28.1, "298 K": 37.4, "600 K": 54.4, "1000 K": 67.1}, "isochoric_heat_capacity_J_per_K_mol_atoms": {"50 K": 9.0, "100 K": 17.6, "200 K": 22.6, "298 K": 23.8, "600 K": 24.7, "1000 K": 24.8}, "isochoric_specific_heat_at_298_K_J_per_g_K": 0.387, "mean_on_site_force_constant_N_per_m": {"Cu": 74, "Mg": 31, "Sc": 99, "Se": 100}, "rms_displacement_along_one_axis_at_298_K_Å": {"Cu": 0.125, "Mg": 0.154, "Sc": 0.106, "Se": 0.102}, "rms_displacement_along_one_axis_at_0_K_Å": {"Cu": 0.052, "Mg": 0.075, "Sc": 0.051, "Se": 0.044}, "rms_displacement_by_axis_at_298_K_Å": {"Cu": {"a": 0.131, "b": 0.124, "c": 0.119}, "Mg": {"a": 0.131, "b": 0.143, "c": 0.182}, "Sc": {"a": 0.099, "b": 0.107, "c": 0.113}, "Se": {"a": 0.108, "b": 0.096, "c": 0.103}}}, "structure": {"cell": {"a": 3.745, "b": 12.621, "c": 10.273}, "sites": [["Cu", "4c", 0, 0.48, 0.25], ["Mg", "4c", 0, 0.7694, 0.25], ["Sc", "4a", 0, 0, 0], ["Se", "4c", 0, 0.103, 0.25], ["Se", "8f", 0, 0.3584, 0.0719]], "relaxed_in": "r²SCAN", "starting_structure": "a calculated one from the Open Quantum Materials Database"}, "ground_state": {"method": "r²SCAN", "program": "dft", "energy_above_hull_meV_per_atom": 109, "magnetic_order": "none"}, "notes_on_the_results": {"notes": ["The zone's boundary is listed only where a wave doubles the cell. The softest mode there has 75% of its kinetic energy on Se and 16% on Sc, and moves the atoms mostly along a.", "The spectrum has no gap wider than 6 cm⁻¹."]}, "run_times": {"this_property": ["r²SCAN single point, 57 runs: from 23 s (12 atoms, 256 k-points) to 1.8 min (24 atoms, 128 k-points) on 16 vCPUs, summing to 55 min.", "r²SCAN DFPT permittivity and Born charges with their ground state (12 atoms, 96 k-points, 324-point k-mesh for the density and further k-points of its own for the field's response): 2.4 min on 16 vCPUs (Intel Xeon).", "phonopy, phonon spectrum and thermal properties from given force constants (12 atoms): 7 s on 4 vCPUs (Intel Xeon).", "phonopy, phonon density of states from given force constants (12 atoms): 3 s on 4 vCPUs (Intel Xeon).", "phonopy, phonon dispersion from given force constants (12 atoms): 2 s on 4 vCPUs (Intel Xeon).", "Together these used 15 vCPU-hours."]}}